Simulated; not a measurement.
{"material": "Pm-3n Nb₃Au(110) on I4/mcm CoSn₂(101)", "family": "joints between two conductors", "design": {"substrate": "CoSn2", "film": "Nb3Au", "fit": 1}, "method": "One abrupt interface between two stoichiometric slabs in vacuum, at 0 K, with the film strained to the substrate. Indices are on the axes of each space group's standard setting. Each crystal was relaxed beforehand in r²SCAN+rVV10 in VASP. The learned potential PET-MAD ranked its faces and endings, and with D3 chose the arrangement, and but for magnetic metals and some other magnets set the film's thinning and inner displacements and each slab's far face, which DFT holds as they are. r²SCAN+rVV10 in our DFT code (PAW, 480 eV, dipole correction) relaxed up to 6 Å on each side of the interface, and the same atoms of each slab alone, for up to three pairs of endings. The values are those of the pair with the highest work of separation less the cost of its two cuts, which is the potential's less what the bare slabs gain in DFT.", "check_against_measurements": {"summary": "The works were compared with published values for 30 pairs. The 6 pairs of solid elements, whose values rest on estimated surface energies, were 0.27 J/m² off (root mean square), but the 24 of a metal on a carbide, nitride or boride, mostly measured as liquid drops and then raised by 28% (the median by which the solid metals' calculated surface energies exceed their liquids' measured surface tensions), were 1.3 J/m² too high on average, and their differences hardly beat predicting none (1.15 against 1.26 J/m²). The work functions of 41 faces, nearly all of elements, were 0.31 eV off, and 0.11 eV too low on average. Works between other compounds, and the distance, are unchecked. About a fifth of the library was added after this comparison: most of its magnets, ordered alloys and semimetals, every crystal of over 24 atoms, and those with Pr, Nd or a noble gas.", "properties": {"work of separation": {"bar": "missed, with an error in a change of 1.18 J/m², against a bar of 0.45 and 1.44 for predicting no change", "least_change_taken_as_resolved": "1.45 J/m²"}, "contact potential": {"bar": "missed, with an error in a change of 0.41 eV, against a bar of 0.30 and 0.82 for predicting no change", "least_change_taken_as_resolved": "0.45 eV"}}}, "warnings": ["Nothing tests how far the two crystals would react in time, or whether this interface could be grown. Other faces, endings or oxygen contents can give very different values."], "substrate": {"formula": "CoSn2", "space_group": "I4/mcm", "lattice_lengths_A": [6.29, 6.29, 5.416], "face": "(101)", "cells_in_the_ending": 1, "outer_planes_before_relaxing": "Sn, Co at 0.3 Å, Sn at 0.7 Å, Sn at 2.1 Å", "on_the_relaxed_bare_face": "each element's outermost atom lies at a depth of 0.0 Å for Sn and 0.5 Å for Co", "bare_work_function_eV": 4.42}, "film": {"formula": "Nb3Au", "space_group": "Pm-3n", "lattice_lengths_A": [5.203, 5.203, 5.203], "face": "(110)", "cells_in_the_ending": 1, "outer_planes_before_relaxing": "Nb₂, Nb₂ at 0.9 Å, Au₂ at 1.8 Å, Nb₂ at 2.8 Å", "on_the_relaxed_bare_face": "each element's outermost atom lies at a depth of 0.0 Å for Nb and 1.4 Å for Au", "note": "The lattice lengths are the unstrained crystal's, and the bare levels the strained film's.", "bare_work_function_eV": 4.14}, "fit": "2 cells of Nb₃Au(110) on 3 of CoSn₂(101), with [001] along [1-1-1], in 78.3 Å² and 118 atoms; the film is strained by +4.7% and −2.3% in the plane and −1.4% along its normal", "values": {"work_of_separation_J_per_m2": 3.19, "shortest_distance_across_A": 2.52, "contact_potential_eV": -0.28}, "standard_errors": {}, "definitions": {"work_of_separation_J_per_m2": "The energy to part the interface into two relaxed slabs, with the film still strained.", "shortest_distance_across_A": "The shortest distance between an atom of the substrate and one of the film.", "contact_potential_eV": "The film's work function less the substrate's, on the bare faces that join."}, "search": ["the learned potential PET-MAD, with D3's dispersion, relaxed 32 placings of 3 pairs of endings, and has a work of separation of 3.30 J/m² for this one", "CoSn₂ ends, before relaxing and in one cell of its face, in Sn, Co at 0.3 Å, Sn at 0.7 Å, Sn at 2.1 Å", "Nb₃Au ends, before relaxing and in one cell of its face, in Nb₂, Nb₂ at 0.9 Å, Au₂ at 1.8 Å, Nb₂ at 2.8 Å"], "other_endings": ["in the same DFT with Nb₃Au ending in Au, Nb₂ at 0.9 Å, Nb₂ at 1.8 Å, Nb₂ at 2.8 Å (the cut goes through a plane of Au₂, and leaves it partly filled, with Au), which ranks 0.19 J/m² behind: contact potential −0.03 eV and work of separation 3.06 J/m², with a bare work function of 4.39 eV for Nb₃Au and Nb–Co nearest across (its joined cell's furthest atom, of Sn, moved 1.56 Å; less sure, for a rearranged joined cell)", "in the same DFT with Nb₃Au ending in Nb₂, Au₂ at 0.9 Å, Nb₂ at 1.8 Å, Nb₂ at 2.8 Å, which ranks 0.32 J/m² behind: contact potential −0.58 eV and work of separation 2.87 J/m², with a bare work function of 3.84 eV for Nb₃Au and Nb–Co nearest across (its joined cell's furthest atom, of Sn, moved 1.37 Å; less sure, for a rearranged joined cell)"], "bonding": "shortest distance across 2.52 Å (Nb–Co, the film's atom first); contacts within 1.17 times their covalent radii and 0.7 Å of both atoms' shortest: Nb–Co 8.9 per nm² at 2.52–3.22 Å, Nb–Sn 23.0 per nm² at 2.70–3.31 Å, Au–Sn 2.6 per nm² at 2.88–3.02 Å", "structure": {"cell_A": [[5.207, 0.0, 0.0], [-0.983, 15.039, 0.0], [0.0, 0.0, 40.32]], "symbols": "Sn Co Sn Sn Co Sn Sn Co Sn Sn Co Sn Sn Co Sn Sn Co Sn Sn Co Sn Sn Co Sn Sn Co Sn Sn Co Sn Sn Co Sn Sn Co Sn Sn Co Sn Sn Co Sn Sn Co Sn Sn Co Sn Sn Co Sn Sn Co Sn Nb Nb Au Au Nb Nb Nb Nb Nb Nb Au Au Nb Nb Nb Nb Nb Nb Au Au Nb Nb Nb Nb Nb Nb Au Au Nb Nb Nb Nb Nb Nb Au Au Nb Nb Nb Nb Nb Nb Au Au Nb Nb Nb Nb Nb Nb Au Au Nb Nb Nb Nb Nb Nb Au Au Nb Nb Nb Nb", "substrate_atoms": 54, "positions_from_the_learned_potential_A": [[3.78, 0.57, 7.35], [1.19, 0.82, 7.91], [2.3, 3.28, 7.83], [4.98, 2.55, 9.33], [1.1, 4.8, 9.81], [2.33, 0.43, 10.11], [2.32, 3.07, 11.41], [4.92, 3.73, 11.8], [4.87, 1.07, 12.1], [2.21, 0.26, 13.41], [3.53, 2.71, 13.74], [0.88, 3.36, 14.13], [4.88, 0.95, 15.36], [2.2, 1.54, 15.54], [3.18, 4.0, 16.05], [0.89, 3.45, 18.64], [0.85, 0.74, 17.79], [3.41, 1.63, 17.7], [-0.02, 5.58, 7.35], [2.59, 5.84, 7.91], [3.7, 8.3, 7.83], [1.18, 7.56, 9.33], [2.51, 9.81, 9.81], [3.74, 5.44, 10.11], [3.73, 8.08, 11.41], [1.12, 8.74, 11.8], [1.07, 6.08, 12.1], [3.58, 5.4, 13.41], [-0.3, 7.68, 13.85], [2.29, 8.37, 14.2], [0.75, 5.93, 15.57], [3.43, 6.62, 15.8], [-0.42, 8.97, 16.31], [2.06, 8.06, 17.55], [1.99, 5.48, 17.78], [4.34, 6.16, 18.33], [1.39, 10.6, 7.35], [4.0, 10.85, 7.91], [-0.1, 13.31, 7.83], [2.59, 12.57, 9.33], [3.92, 14.82, 9.81], [-0.06, 10.45, 10.11], [-0.07, 13.09, 11.41], [2.53, 13.75, 11.8], [2.48, 11.09, 12.1], [-0.21, 10.36, 13.54], [1.16, 12.65, 13.87], [3.76, 13.31, 14.21], [2.29, 11.0, 15.66], [-0.27, 11.68, 15.98], [1.14, 13.97, 16.34], [3.72, 13.42, 17.87], [3.47, 10.55, 18.02], [0.8, 11.36, 18.52], [3.41, 5.9, 32.97], [1.07, 4.3, 32.97], [0.76, 7.04, 32.3], [3.71, 3.17, 32.3], [3.82, 0.37, 31.43], [1.14, 2.33, 31.43], [2.24, 5.11, 30.51], [4.84, 5.1, 30.45], [3.71, 2.22, 29.63], [1.26, 0.48, 29.63], [1.06, 3.23, 28.7], [3.42, 6.99, 28.69], [3.63, 4.18, 27.81], [0.84, 6.03, 27.82], [2.49, 1.35, 26.94], [5.09, 1.35, 26.84], [3.45, 6.02, 25.96], [1.03, 4.19, 25.97], [0.81, 6.99, 25.08], [3.66, 3.22, 25.07], [3.85, 0.45, 24.19], [1.07, 2.3, 24.19], [2.24, 5.13, 23.24], [4.84, 5.19, 23.14], [3.6, 2.37, 22.36], [1.16, 0.34, 22.45], [0.94, 3.33, 21.52], [3.51, 6.96, 21.41], [3.53, 4.1, 20.27], [1.1, 6.05, 20.28], [2.27, 1.27, 20.11], [4.91, 1.2, 19.97], [2.92, 13.42, 32.97], [0.57, 11.82, 32.97], [0.27, 14.56, 32.3], [3.22, 10.69, 32.3], [3.33, 7.89, 31.43], [0.65, 9.85, 31.43], [1.75, 12.63, 30.51], [4.35, 12.62, 30.45], [3.22, 9.74, 29.63], [0.77, 8.0, 29.63], [0.57, 10.75, 28.7], [2.93, 14.51, 28.69], [3.14, 11.7, 27.81], [0.35, 13.55, 27.82], [2.0, 8.87, 26.94], [4.6, 8.87, 26.84], [2.96, 13.54, 25.96], [0.54, 11.71, 25.97], [0.32, 14.51, 25.08], [3.17, 10.74, 25.07], [3.4, 7.93, 24.14], [0.61, 9.75, 24.18], [1.72, 12.57, 23.35], [4.32, 12.65, 23.21], [3.33, 9.86, 22.34], [0.85, 7.88, 22.29], [0.6, 10.83, 21.56], [2.79, 14.39, 21.56], [3.27, 11.79, 20.32], [0.27, 13.57, 20.41], [2.11, 9.12, 20.06], [-0.53, 8.89, 19.61]], "relaxed_positions_A": [[3.78, 0.57, 7.35], [1.19, 0.82, 7.91], [2.3, 3.28, 7.83], [4.98, 2.55, 9.33], [1.1, 4.8, 9.81], [2.33, 0.43, 10.11], [2.32, 3.07, 11.41], [4.92, 3.73, 11.8], [4.87, 1.07, 12.1], [2.23, 0.26, 13.44], [3.53, 2.73, 13.76], [0.89, 3.37, 14.14], [4.89, 0.95, 15.36], [2.2, 1.53, 15.58], [3.12, 3.97, 16.13], [0.9, 3.46, 18.7], [0.86, 0.67, 17.88], [3.42, 1.47, 17.73], [-0.02, 5.58, 7.35], [2.59, 5.84, 7.91], [3.7, 8.3, 7.83], [1.18, 7.56, 9.33], [2.51, 9.81, 9.81], [3.74, 5.44, 10.11], [3.73, 8.08, 11.41], [1.12, 8.74, 11.8], [1.07, 6.08, 12.1], [3.59, 5.39, 13.46], [-0.28, 7.69, 13.87], [2.31, 8.36, 14.2], [0.78, 5.97, 15.61], [3.46, 6.63, 15.86], [-0.4, 8.98, 16.35], [2.09, 8.07, 17.61], [1.98, 5.5, 17.87], [4.36, 6.14, 18.33], [1.39, 10.6, 7.35], [4.0, 10.85, 7.91], [-0.1, 13.31, 7.83], [2.59, 12.57, 9.33], [3.92, 14.82, 9.81], [-0.06, 10.45, 10.11], [-0.07, 13.09, 11.41], [2.53, 13.75, 11.8], [2.48, 11.09, 12.1], [-0.19, 10.36, 13.57], [1.16, 12.66, 13.88], [3.77, 13.29, 14.23], [2.28, 11.0, 15.72], [-0.27, 11.66, 16.05], [1.11, 13.93, 16.35], [3.68, 13.38, 17.91], [3.45, 10.55, 18.09], [0.76, 11.36, 18.62], [3.39, 5.93, 33.06], [1.05, 4.33, 33.06], [0.74, 7.06, 32.39], [3.69, 3.2, 32.39], [3.81, 0.39, 31.51], [1.12, 2.36, 31.51], [2.23, 5.14, 30.6], [4.83, 5.13, 30.54], [3.69, 2.24, 29.72], [1.24, 0.51, 29.72], [1.04, 3.25, 28.78], [3.4, 7.01, 28.78], [3.61, 4.21, 27.9], [0.83, 6.06, 27.91], [2.47, 1.38, 27.03], [5.07, 1.37, 26.93], [3.43, 6.05, 26.05], [1.01, 4.22, 26.06], [0.79, 7.02, 25.17], [3.65, 3.25, 25.16], [3.82, 0.45, 24.27], [1.07, 2.3, 24.27], [2.23, 5.16, 23.33], [4.82, 5.17, 23.26], [3.61, 2.43, 22.42], [1.12, 0.36, 22.49], [0.94, 3.39, 21.57], [3.52, 6.99, 21.5], [3.52, 4.16, 20.36], [1.1, 6.12, 20.3], [2.28, 1.32, 20.17], [4.91, 1.27, 20.04], [2.9, 13.45, 33.06], [0.56, 11.85, 33.06], [0.25, 14.58, 32.39], [3.2, 10.72, 32.39], [3.31, 7.91, 31.51], [0.63, 9.88, 31.51], [1.73, 12.66, 30.6], [4.33, 12.65, 30.54], [3.2, 9.76, 29.72], [0.75, 8.03, 29.72], [0.55, 10.77, 28.78], [2.91, 14.53, 28.78], [3.12, 11.73, 27.9], [0.33, 13.58, 27.91], [1.98, 8.9, 27.03], [4.58, 8.89, 26.93], [2.94, 13.57, 26.05], [0.52, 11.74, 26.06], [0.3, 14.54, 25.17], [3.16, 10.77, 25.16], [3.36, 7.97, 24.26], [0.6, 9.8, 24.25], [1.68, 12.59, 23.4], [4.29, 12.71, 23.28], [3.26, 9.89, 22.42], [0.82, 7.86, 22.41], [0.52, 10.82, 21.58], [2.75, 14.41, 21.57], [3.2, 11.8, 20.37], [0.21, 13.61, 20.47], [2.08, 9.09, 20.13], [-0.56, 8.85, 19.64]], "largest_force_eV_per_A": 0.074}, "run_times": ["structure search with the learned potential PET-MAD and D3 (118 atoms): 248 s on 16 vCPUs (Intel Xeon).", "r²SCAN+rVV10 relaxation of a slab in our DFT code, 7 runs (54 to 118 atoms): 112 to 897 s each on 16 vCPUs (AMD EPYC, Intel Xeon).", "r²SCAN+rVV10 single point of a slab in our DFT code, 7 runs (54 to 118 atoms): 74 to 458 s each on 16 vCPUs (AMD EPYC, Intel Xeon)."]}